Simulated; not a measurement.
{"formula": "Ca2Pd3ZnGa4", "space_group": "P-4m2", "property": "relaxed structure and formation energy", "method": {"name": "r²SCAN", "program": "dft", "known_error": "On alloys and other crystals with few anions or none in our tests, it missed measured formation enthalpies by 0.05 eV per atom and volumes by 1.5% on average. Its competing phases and elements may have used any of our builds. Put on one zero, their energies agreed within 0.13 meV per atom in nine of ten, but about one magnetic run in fifty ended in another state."}, "notes": ["A learned potential took the relaxation's first steps, and DFT finished it. No distortion of lower symmetry was looked for, except any that an order of spins or orbitals brings, so the crystal may be unstable against one.", "The hull is built from a list of measured and predicted phases of these elements, in the same method. Most of those were relaxed by a learned potential and then loosely by DFT, which in a few left the potential's cell as it was.", "In our tests the cohesive energies of 22 transition metals missed by 0.4 eV per atom on average, and a compound carries its elements' errors in proportion.", "The states at the Fermi level are averaged over about 0.1 eV.", "A label such as Pd1 counts that element's sites, in the structure's order.", "Our list of phases has no other structure of this formula, so none was compared."], "structure": {"cell": {"a": 4.27, "c": 10.366}, "sites": [["Ca", "2g", 0, 0.5, 0.2485], ["Pd", "1a", 0, 0, 0], ["Pd", "2g", 0, 0.5, 0.6309], ["Zn", "1b", 0.5, 0.5, 0], ["Ga", "1c", 0.5, 0.5, 0.5], ["Ga", "1d", 0, 0, 0.5], ["Ga", "2g", 0, 0.5, 0.8697]], "relaxed_in": "r²SCAN", "before_relaxation": {"source": "a calculated one from the Alexandria database", "space_group": "P-4m2", "cell": {"a": 4.335, "c": 10.37}, "sites": [["Ca", "2g", 0, 0.5, 0.2482], ["Pd", "1a", 0, 0, 0], ["Pd", "2g", 0, 0.5, 0.6304], ["Zn", "1b", 0.5, 0.5, 0], ["Ga", "1c", 0.5, 0.5, 0.5], ["Ga", "1d", 0, 0, 0.5], ["Ga", "2g", 0, 0.5, 0.8703]]}}, "values": {"formation_energy_eV_per_atom": -0.658, "energy_above_hull_meV_per_atom": 35, "cohesive_energy_eV_per_atom": 3.59, "band_gap_eV": 0.0, "states_at_fermi_level_per_eV_per_atom": 0.46, "unenhanced_sommerfeld_coefficient_mJ_per_K2_per_mol_of_atoms": 1.09, "density_g_per_cm3": 6.53, "volume_Å3_per_atom": 18.9, "magnetic_order": "none", "dimensions_of_bonding": 3, "is_polar": false, "nearest_neighbours_Å": {"Pd–Ga": 2.48, "Zn–Ga": 2.53, "Ca–Ga": 3.26}, "neighbours": {"Ca": "8 Ga (4 at 3.26 and 4 at 3.37 Å), 6 Pd (4 at 3.27 and 2 at 3.35 Å) and 2 Zn at 3.35 Å", "Pd1": "4 Ga at 2.53 Å, 4 Zn at 3.02 Å and 4 Ca at 3.35 Å [distorted cuboctahedron]", "Pd2": "5 Ga (1 at 2.48 and 4 at 2.53 Å) and 4 Ca at 3.27 Å", "Zn": "4 Ga at 2.53 Å, 4 Pd at 3.02 Å and 4 Ca at 3.35 Å [distorted cuboctahedron]", "Ga1 and Ga2": "4 Pd at 2.53 Å, 4 Ga at 3.02 Å and 4 Ca at 3.37 Å [distorted cuboctahedron]", "Ga3": "3 Pd (1 at 2.48 and 2 at 2.53 Å), 2 Zn at 2.53 Å and 4 Ca at 3.26 Å"}, "lowest_mixture_of_other_formulas": [{"formula": "Ca2Pd3Ga5", "space_group": "Ibam", "share_of_atoms": 0.667, "formation_energy_eV_per_atom": -0.718, "structure_is_from": "OQMD"}, {"formula": "CaPd2Zn3", "space_group": "P6/mmm", "share_of_atoms": 0.2, "formation_energy_eV_per_atom": -0.596, "structure_is_by_analogy": true}, {"formula": "CaGa2", "space_group": "P6_3/mmc", "share_of_atoms": 0.067, "formation_energy_eV_per_atom": -0.601, "structure_is_from": "the Materials Project"}, {"formula": "CaPd3Ga2", "space_group": "Imma", "share_of_atoms": 0.067, "formation_energy_eV_per_atom": -0.818, "structure_is_from": "our own calculations"}], "energy_above_that_mixture_meV_per_atom": 35}, "notes_on_the_results": {"notes": ["The formation energy is relative to fcc Ca, fcc Pd (ferromagnetic in r²SCAN, unlike the real metal; the moments lower that metal by about 10 meV per Pd atom), hcp Zn and α-Ga.", "No lower state came from starting with parallel or opposed spins."]}, "run_times": {"relaxation_and_ground_state": ["The learned potential PET-MAD, first guess at the structure, which DFT may not use (10 atoms): 13 s on 4 vCPUs (AMD EPYC).", "r²SCAN single point, 9 runs (10 atoms): from 8 s (196 k-points, light settings) to 31 s (486 k-points) on 4 vCPUs (AMD EPYC), summing to 3.0 min.", "r²SCAN single point, 3 runs (20 atoms, spin-polarised, light settings): from 15 s (98 k-points) to 25 s (108 k-points) on 16 vCPUs (AMD EPYC), summing to 56 s.", "r²SCAN relaxation (10 atoms, 196 k-points, 6 steps): 34 s on 4 vCPUs (AMD EPYC).", "r²SCAN relaxation (10 atoms, 486 k-points, 6 steps): 22 s on 16 vCPUs (AMD EPYC).", "r²SCAN single point with band energies (10 atoms, 256 k-points, bands at 126 k-points): 15 s on 16 vCPUs (AMD EPYC).", "Together these used 40 vCPU-minutes."]}}